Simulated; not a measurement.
{"formula": "MgV5O12", "space_group": "P1", "property": "dielectric response", "method": {"name": "r²SCAN+U (U = 1 eV on V) finite displacements for the vibrations and the Born charges, by forces and Berry phases, and HSE06 perturbation theory for the electronic permittivity, at 0 K, in its magnetic order", "program": "dft", "known_error": "In our tests of this method on magnetic insulators in which HSE06 gave a value, most of them with a U, the electronic permittivity was typically 5% from the measured one (12 crystals, whose mean errors reached 10%), and the static one typically 7% (15, many measured at room temperature, whose mean errors reached 21%)."}, "notes": ["Perturbation theory here doesn't take r²SCAN with spin, so the electronic permittivity is HSE06's, on the same structure.", "The indices and the reflectance, at normal incidence, hold well below the gap and above the vibrations, and the polarisability is by Clausius and Mossotti's relation. A single permittivity is a mean over directions, and the single index and the reflectance follow from the mean electronic permittivity. The principal indices are listed lowest first, and the birefringence is their spread.", "Tensors have x along a and y in the plane of a and b, and a Born tensor is that of the atom at its site's listed position, with a row for each direction of the field. An element's sites are numbered in the structure's order.", "The listed frequencies are harmonic, at Γ and transverse, with each degenerate set given once. Stability away from Γ wasn't calculated.", "The static permittivity is for a cell that keeps its shape, so it leaves out any part from a piezoelectric strain.", "The remaining notes are on the crystal's structure and ground state.", "In our tests on oxides, the gap in r²SCAN with a U missed measured ones by 0.5 eV on average, and was about as often too wide as too narrow.", "r²SCAN+U can choose the wrong magnetic order, or give one to a crystal that really has none."], "caution": "Some of these results are doubtful; see the notes after them.", "structure": {"cell": {"a": 5.759, "b": 6.671, "c": 6.746, "alpha": 84.26, "beta": 74.37, "gamma": 75.23}, "sites": [["Mg", "1a", 0.0012, 0.0007, -0.0016], ["V", "1a", 0.4837, 0.8338, 0.1691], ["V", "1a", 0.4937, 0.3066, 0.2852], ["V", "1a", 0.5095, 0.705, 0.692], ["V", "1a", 0.9873, 0.1231, 0.4793], ["V", "1a", 0.9985, 0.5304, 0.8775], ["O", "1a", 0.0074, 0.3041, 0.9968], ["O", "1a", 0.1409, 0.9596, 0.2599], ["O", "1a", 0.2041, 0.2918, 0.4303], ["O", "1a", 0.3023, 0.541, 0.7409], ["O", "1a", 0.4032, 0.8793, 0.8807], ["O", "1a", 0.4739, 0.5433, 0.1648], ["O", "1a", 0.5274, 0.8135, 0.4586], ["O", "1a", 0.6072, 0.1014, 0.1226], ["O", "1a", 0.6912, 0.2736, 0.4476], ["O", "1a", 0.8071, 0.5593, 0.7059], ["O", "1a", 0.8736, 0.7256, 0.0451], ["O", "1a", 0.993, 0.9945, 0.7006]], "relaxed_in": "r²SCAN+U (U = 1 eV on V)", "starting_structure": "a calculated one from the Materials Project"}, "values": {"static_permittivity": 10.1, "electronic_permittivity": 4.29, "ionic_permittivity": 5.82, "refractive_index": 2.07, "principal_refractive_indices": [1.998, 2.045, 2.167], "birefringence": 0.168, "reflectance_below_the_gap": 0.122, "electronic_polarisability_Å3_per_formula_unit": 30.1, "static_permittivity_tensor": [[12.3, -1.8, -0.09], [-1.8, 10.6, -0.43], [-0.09, -0.43, 7.42]], "electronic_permittivity_tensor": [[4.64, -0.16, -0.01], [-0.16, 4.21, -0.06], [-0.01, -0.06, 4.02]], "born_charges_e": [{"site": "Mg", "mean": 2.62, "tensor": [[2.16, 0.03, 0.08], [-0.14, 2.88, -0.01], [-0.11, 0.17, 2.84]]}, {"site": "V1", "mean": 3.16, "tensor": [[2.51, 0.25, -0.28], [0.32, 4.17, 0.36], [-0.22, 0.03, 2.79]]}, {"site": "V2", "mean": 4.58, "tensor": [[5.4, -0.28, 1.68], [0.25, 5.51, -2.29], [-0.01, 0.11, 2.83]]}, {"site": "V3", "mean": 4.49, "tensor": [[5.91, 0.32, -0.12], [-0.1, 3.19, 0.15], [0.42, -0.38, 4.39]]}, {"site": "V4", "mean": 3.74, "tensor": [[4.58, -1.42, 0.63], [-0.15, 3.47, -1.29], [0.36, -0.95, 3.16]]}, {"site": "V5", "mean": 4.6, "tensor": [[5.9, -0.61, -0.16], [0.26, 3.99, -0.59], [-0.06, 0.28, 3.92]]}, {"site": "O1", "mean": -1.72, "tensor": [[-0.89, 0.29, -0.12], [-0.35, -3.2, 1.21], [0.14, 0.61, -1.05]]}, {"site": "O2", "mean": -1.07, "tensor": [[-1.43, -0.44, -0.73], [0.44, -0.6, 0.5], [-0.26, 0.04, -1.18]]}, {"site": "O3", "mean": -1.54, "tensor": [[-2.27, -0.1, 1.44], [-2.08, -1.43, 0.56], [0.39, -0.14, -0.9]]}, {"site": "O4", "mean": -2.43, "tensor": [[-4.98, -1.54, 1.97], [-1.02, -1.1, 0.22], [1.41, 0.41, -1.22]]}, {"site": "O5", "mean": -1.72, "tensor": [[-0.96, -0.29, -0.36], [0.2, -1.29, -0.7], [-0.36, -1.26, -2.92]]}, {"site": "O6", "mean": -2.5, "tensor": [[-0.73, 0.39, -0.25], [-0.55, -5.67, 2.04], [0.05, 0.41, -1.11]]}, {"site": "O7", "mean": -1.45, "tensor": [[-0.84, 0.01, -0.13], [-0.03, -0.85, 0.3], [-0.28, 1.14, -2.66]]}, {"site": "O8", "mean": -1.74, "tensor": [[-1.21, -0.84, -0.29], [-0.54, -2.57, -0.83], [0.47, -0.71, -1.45]]}, {"site": "O9", "mean": -3.03, "tensor": [[-6.16, 2.44, -2.81], [2.35, -1.99, 1.14], [-0.58, -0.03, -0.94]]}, {"site": "O10", "mean": -2.43, "tensor": [[-4.8, 1.62, -1.57], [1.08, -1.14, 0.21], [-1.48, 0.36, -1.35]]}, {"site": "O11", "mean": -1.88, "tensor": [[-1.46, 0.26, 0.52], [0.21, -2.18, -0.99], [0.58, -1.36, -1.98]]}, {"site": "O12", "mean": -1.68, "tensor": [[-0.71, -0.1, 0.51], [-0.12, -1.19, 0.01], [-0.48, 1.26, -3.15]]}], "infrared_active_frequencies_cm-1": [78, 82, 94, 126, 136, 145, 165, 171, 185, 190, 194, 197, 205, 220, 221, 236, 246, 265, 274, 285, 291, 299, 311, 331, 336, 342, 344, 360, 364, 380, 387, 393, 401, 429, 461, 494, 531, 554, 577, 602, 667, 701, 748, 778, 810, 833, 860, 905, 917, 944, 984], "permittivity_that_each_adds": [0.04, 0.53, 0.02, 0.12, 0.12, 0.01, 0.06, 0.12, 0.03, 0.01, 0.04, 0.22, 0.06, 0.07, 0.02, 0.02, 0.02, 0.08, 0.03, 0.12, 0.08, 0.04, 0.08, 0.03, 0.14, 0.05, 0.01, 0.03, 0.41, 0.09, 0.24, 0.06, 0.05, 0.1, 0.15, 0.08, 0.0, 0.07, 0.05, 0.0, 0.91, 0.53, 0.14, 0.34, 0.05, 0.06, 0.09, 0.08, 0.01, 0.08, 0.04], "other_optical_frequencies_cm-1": [], "highest_polar_longitudinal_frequency_cm-1": 1041}, "ground_state": {"method": "r²SCAN+U", "program": "dft", "energy_above_hull_meV_per_atom": 43, "magnetic_order": "ferromagnetic", "kind_of_order_is_decided_in_this_method": false}, "notes_on_the_results": {"notes": ["Of the 5.82 that the ions add to the mean permittivity, 0.91 comes from the vibration at 667 cm⁻¹ (kinetic energy 80% O and 20% V), 0.53 from that at 82 cm⁻¹ (81% O and 18% V) and 0.53 from that at 701 cm⁻¹ (73% O and 27% V). The polar vibrations' mean frequency, weighted by what each adds and taken over inverse squares, is 209 cm⁻¹. That leaves out those under 82 cm⁻¹, which together add only 0.04.", "The lowest optical vibration's kinetic energy is 61% O and 38% V, and the highest one's 80% O and 20% V.", "Where the gap without exact exchange is narrow or closed, as it is here, HSE06's electronic permittivity can be far off.", "For comparison, the crystal was relaxed again and calculated wholly in PBEsol, with a U of 2.4 eV on V. Its volume there is 0.1% larger. Its gap on the k-mesh is then 0.52 eV. That gives a mean electronic permittivity of 6.50 and a static one of 12.5, with the lowest vibration at 72 cm⁻¹. That relaxation, and any run in PBEsol with phonons or Berry phases, count in this record's times, but not in its values.", "The remaining notes are on the crystal's structure and ground state.", "The magnetic order is undecided, since the lowest states are too close to rank with confidence.", "The gap depends on the order: in r²SCAN+U and on the same k-points, another state, with opposed spins and no net moment, has a gap that is 0.06 eV wider."]}, "run_times": {"this_property": ["r²SCAN+U finite-difference Γ-point phonons with their ground state (18 atoms, 175 k-points, spin-polarised): 47 min on 16 vCPUs (AMD EPYC).", "r²SCAN+U single point with Berry-phase polarisation, 109 runs (18 atoms, 252 k-points, spin-polarised): 39 s to 2.5 min each on 16 vCPUs, summing to 2.1 h.", "HSE06 single point (18 atoms, 36 k-points, spin-polarised): 6.3 min on 16 vCPUs (AMD EPYC).", "HSE06 DFPT permittivity and Born charges with their ground state (18 atoms, 36 k-points, further k-points of its own for the field's response, spin-polarised): 5.7 min on 32 vCPUs (AMD EPYC).", "PBEsol+U single point, 5 runs (18 atoms, spin-polarised): from 11 s (24 k-points, light settings) to 61 s (175 k-points) on 4 vCPUs, summing to 2.0 min.", "PBEsol+U single point (18 atoms, 192 k-points, spin-polarised): 25 s on 16 vCPUs (AMD EPYC).", "PBEsol+U search for the lowest filling of the orbitals, 2 runs (18 atoms, 12 k-points, spin-polarised, light settings): 22 s to 1.7 min each on 4 vCPUs.", "PBEsol+U relaxation (18 atoms, 80 k-points, spin-polarised, 9 steps): 88 s on 4 vCPUs (Intel Xeon 6975P-C).", "PBEsol+U single point with band energies (18 atoms, 175 k-points, bands at 297 k-points, spin-polarised): 6 s on one H100 GPU.", "PBEsol+U single point with band energies (18 atoms, 175 k-points, bands at 45 k-points, spin-polarised): 40 s on 16 vCPUs (AMD EPYC).", "PBEsol+U single point with band energies (18 atoms, 175 k-points, bands at 30 k-points, spin-polarised): 77 s on 4 vCPUs (Intel Xeon 6975P-C).", "PBEsol+U DFPT Γ-point phonons, permittivity and Born charges with their ground state (18 atoms, 175 k-points, further k-points of its own for the field's response, spin-polarised): 9.0 min on 16 vCPUs (AMD EPYC).", "Together these used 53 vCPU-hours and 6 s of an H100."]}}